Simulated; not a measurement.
{"material": "amorphous La₅₉Hf₄₁ oxide", "nominal_atomic_percent": {"Hf": 15.16, "La": 21.81, "O": 63.03}, "how_its_cells_were_made": "The learned potential PET-MAD-S 1.6 cooled 6 melts of about 100 atoms (starting temperature 4300 to 4500 K) at 95 to 290 K/ps, with its pressure corrected to DFT's, to 45% of their starting temperature, and then to 300 K in a few ps. VASP, in r²SCAN+rVV10 without spin, then relaxed each glass's atoms and volume at 0 K. Springs kept the hot anions from pairing. So fast a quench leaves more disorder than a real glass has, and the composition may really crystallise or unmix.", "cells": 6, "density": {"method": "The volume that VASP's r²SCAN+rVV10 gave after the learned potential's quench.", "known_error": "It was 4% from the measured density (root mean square) in 45 oxide glasses and dense films.", "g_per_cm3": 7.4}, "thermal_conductivity": {"method": "Calculated by the harmonic theory of Allen and Feldman, in r²SCAN+rVV10 without spin, by our plane-wave PAW DFT code. That relaxed each cell's atoms again at its volume, to 0.003 eV/Å, and found its force constants by perturbation theory, at 500 eV and Γ. They were interpolated to 4×4×4 wavevectors, with the long-ranged forces of the Born charges. A mode's diffusivity sums its couplings to the others by the heat flux, and we gave that sum's delta function a Gaussian's standard deviation of 0.88 to 0.91 meV, which is four spacings of the lower half of the modes. The modes have Bose–Einstein statistics, and the structure is frozen at every temperature. Anharmonicity, the long free paths of sound waves, any electrons' heat and a film's interfaces are left out.", "known_error": "It usually reads low, and it failed its check on films. For about 55 bulk oxide glasses at room temperature, it gave a median 0.8 of the measured value, and 0.65 to 1.1 for eight in ten. About a quarter of those were measured as diffusivities, which we multiplied by our own heat capacities. For 19 oxide and nitride films the median was 0.8 too, but that range was 0.5 to 1.6, and it predicted the changes between one laboratory's films no better than assuming none. In–Zn and In–Ga–Zn oxides read 0.45 to 0.75, and no oxide of Hf or Zr could be checked. Other temperatures are nearly unchecked, and the cold values can be much lower still, as Si₃N₄'s was at 100 K.", "numerical_tests": "In tests on three to fourteen oxide cells each, other k-points, a higher cutoff or HSE06 moved the value at 300 K by under 2%. Twice the atoms moved Al₂O₃'s by 2%, and SiO₂'s by −1 ± 8%. VASP's force constants, with our own sum, agreed within 3% in two cells.", "cautions": ["Some of these results are doubtful; see the notes after them."], "at_300_k_w_per_m_k": 0.748, "its_standard_error_over_the_cells": 0.008, "by_cell_at_300_k_w_per_m_k": {"1": 0.735, "2": 0.735, "3": 0.78, "4": 0.764, "5": 0.742, "6": 0.731}, "thermal_diffusivity_at_300_k_mm2_per_s": 0.335, "by_temperature_w_per_m_k": {"100 K": 0.414, "150 K": 0.55, "200 K": 0.643, "250 K": 0.706, "300 K": 0.748, "400 K": 0.798, "500 K": 0.824, "600 K": 0.84}, "notes_on_the_results": {"cautions": ["In cell 2, some interpolated modes away from Γ are imaginary, and are left out."]}}, "minimum_thermal_conductivity": {"method": "Cahill and Pohl's formula, for comparison, with the speeds of sound from Voigt's averages of VASP's r²SCAN+rVV10 elastic constants. For those a learned potential proposed how the ions follow a strain.", "known_error": "For about 75 oxides and nitrides, the value at 300 K was a median 1.0 times the measured one, and 0.7 to 1.6 for eight in ten. Such cells' Young's moduli average about a fifth under the measured ones, so the speeds are probably a tenth low.", "longitudinal_and_transverse_speeds_km_per_s": [4.35, 2.17], "at_300_k_w_per_m_k": 0.73, "at_high_temperature_w_per_m_k": 0.79}, "thermodynamics": {"method": "Our harmonic sums over the same r²SCAN+rVV10 modes of our DFT code, at constant volume.", "known_error": "They weren't checked against measurements. They leave out anharmonicity, expansion, the glass transition and the configurational entropy.", "heat_capacity_j_per_g_k": {"100 K": 0.146, "150 K": 0.207, "200 K": 0.251, "250 K": 0.281, "300 K": 0.302, "400 K": 0.327, "500 K": 0.341, "600 K": 0.349}, "vibrational_entropy_at_300_k_j_per_k_and_mole_of_atoms": 24.2, "zero_point_energy_mev_per_atom": 56.2}, "vibrations": {"method": "Our sums over the same harmonic r²SCAN+rVV10 modes and Allen–Feldman diffusivities of our DFT code, with the cells pooled. A participation ratio is 1 where all atoms share a mode's energy equally.", "known_error": "They weren't checked against measurements. In four cells of various glasses, VASP's wavenumbers agreed within about 5 cm⁻¹ (root mean square). So small a cell describes the lowest band poorly, and overstates a localised mode's participation ratio.", "columns": ["per cent of the modes", "their mean diffusivity in mm²/s", "per cent of the conductivity at 300 K", "their mean participation ratio at Γ", "per cent of the infrared intensity at Γ, by the Born charges of every cell"], "by_wavenumber_per_cm": {"0 to 50": [3.1, 0.666, 7.6, 0.2, 0.3], "50 to 100": [11.0, 0.462, 18.4, 0.27, 1.6], "100 to 150": [12.5, 0.384, 17.1, 0.3, 3.4], "150 to 200": [10.3, 0.297, 10.6, 0.35, 6.4], "200 to 250": [9.0, 0.234, 7.0, 0.37, 11.4], "250 to 300": [8.6, 0.286, 7.8, 0.33, 21.3], "300 to 350": [8.3, 0.323, 8.0, 0.33, 17.5], "350 to 400": [7.5, 0.313, 6.6, 0.32, 12.6], "400 to 450": [6.3, 0.294, 4.9, 0.3, 7.2], "450 to 500": [6.0, 0.291, 4.2, 0.28, 6.7], "500 to 550": [5.4, 0.297, 3.5, 0.27, 4.3], "550 to 600": [4.3, 0.28, 2.4, 0.25, 3.4], "600 to 650": [2.7, 0.262, 1.3, 0.2, 1.8], "650 to 700": [2.4, 0.112, 0.4, 0.14, 0.9], "700 to 750": [1.9, 0.047, 0.1, 0.1, 0.7], "750 to 800": [0.6, 0.02, 0.0, 0.04, 0.3], "800 to 850": [0.1, 0.002, 0.0, 0.03, 0.0]}}, "dielectric_response": {"method": "Perturbation theory in r²SCAN+rVV10 by our DFT code, on a shifted 2×2×2 mesh, with the ions' part from the harmonic modes at Γ. One soft mode can dominate that part in a cell, so these are medians over every cell.", "known_error": "These weren't themselves checked against measurements. In 356 oxide cells both constants were a median 2% above those of a method in VASP, whose static constant erred by about 25% against measured oxides. That one was 1.6 to 1.8 times too high for five of nine films with much La or Zr, and only 0.4 to 0.6 of the four highest measured constants, those of Nb₂O₅, SrTa₂O₆, LaLuO₃ and a bismuth borate.", "electronic_dielectric_constant": 4.25, "static_dielectric_constant": 24.3, "mean_born_charges_e": {"Hf": 4.75, "La": 4.13, "O": -2.58}}, "notes_on_the_results": {"remarks": ["1 of the 6 melts showed Bragg peaks at first, and ended amorphous only when cooled again, faster."]}, "run_times": ["r²SCAN+rVV10 relaxation, perturbation theory with a field and Allen–Feldman sums in our DFT code, 6 runs (100 to 103 atoms): 830 to 1,003 s each on 16 vCPUs (AMD EPYC)."]}